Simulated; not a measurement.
{"formula": "MnSn", "space_group": "P6/mmm", "property": "phonon-limited electrical resistivity", "method": {"name": "Harmonic phonons and their coupling to each spin's electrons by linear response in PBEsol, without spin–orbit coupling, and then the Boltzmann equation with the spins held in the ground state's order, whose result our own script scales to the converged plasma energies", "program": "dft", "known_error": "It leaves out magnons and disorder of the spins, and in our tests it gave 0.24 to 0.79 times the measured resistivities of seven magnets that are ordered at 300 K, and Fe's current a polarisation of 21%, against 77% measured in a film (arXiv:2412.20531)."}, "notes": ["The mesh of phonons stands for a supercell 13 Å wide.", "The resistivity that is given without an axis is the inverse of the conductivity's mean over directions, any mean free path is a mean too, and each plasma energy a root mean square.", "Magnons and disorder of the spins are left out. They add to the resistivity and mix the two spins' currents, the more so the nearer the ordering temperature is, which isn't calculated here.", "A magnet's phonons are interpolated plainly, with no correction from the mesh for the Fermi surface, which can put λ a fifth or more off.", "These numbers are for spins that are held in order, which can itself make directions differ. If the real crystal orders only below 300 K, or not at all, then at 300 K its current isn't polarised, and any disordered moments may scatter more than the phonons do.", "It's in PBEsol since we don't run r²SCAN's linear response on magnets.", "The remaining notes are on the crystal's structure and ground state.", "r²SCAN puts grey tin, the reference for Sn, about 0.1 eV per atom too far below white tin, the metal (against the real difference in Mehl et al., arXiv:2010.07168). So a metal's formation energy can be about 0.1 eV too high for each Sn atom, as our fit to measured intermetallics also finds, with a wide scatter. That changes its energy above the hull only where elemental Sn is a competing phase.", "r²SCAN can give a metal moments that are too large, or that the real one lacks, and can choose the wrong order.", "r²SCAN's large moments on Mn made several metals' volumes over 5% too large in our tests."], "caution": "Some of these results are doubtful; see the notes after them.", "structure": {"cell": {"a": 5.524, "c": 4.559}, "sites": [["Mn", "3f", 0.5, 0, 0], ["Sn", "1a", 0, 0, 0], ["Sn", "2d", "1/3", "2/3", 0.5]], "relaxed_in": "r²SCAN", "starting_structure": "a calculated one from the Open Quantum Materials Database"}, "values": {"resistivity_300K_microohm_cm": 77, "principal_resistivity_300K_microohm_cm": [36, 160, 200], "current_weighted_mean_free_path_300K_nm": 3.5, "size_of_the_currents_spin_polarisation_percent": 0, "carriers_by_spin": {"each": {"plasma_energy_eV": 1.7, "states_at_fermi_level_per_eV_per_atom": 0.47, "electron_phonon_coupling_lambda": 0.5, "transport_electron_phonon_coupling": 0.45}}}, "ground_state": {"method": "r²SCAN", "program": "dft", "energy_above_hull_meV_per_atom": 10, "magnetic_order": "antiferromagnetic"}, "notes_on_the_results": {"notes": ["The values aren't for the structure given, but for the one to which it relaxes again in PBEsol, where its volume is 10.4% smaller. The moments within its atoms' spheres are 33% below the ground state's.", "The two spins conduct alike along every direction, so the current isn't polarised.", "Any mean free path isn't scaled to the converged plasma energies, and its convergence wasn't checked. With an eighth of the points on the mesh for the Fermi surface, the resistivity differs by up to 3%. For any spin that carries much of the current, the full mesh's density of states is within 3% of the converged one. The phonons' own mesh wasn't refined. At q = (0, 0.5, 0), q = (0, 0.5, 0.5), q = (0.25, 0, 0) and q = (0.25, 0, 0.5) in the reciprocal axes of the cell that is given, where a distortion would double the magnetic cell, the phonons are merely interpolated, so an instability there could be missed.", "In PBEsol the crystal relaxed again to a volume 10% smaller than the ground state's. So a difference from a value for the structure given may be partly the structure's.", "The remaining notes are on the crystal's structure and ground state.", "In its magnetic order, a distortion strains the crystal by up to 0.3% and shifts atoms by up to 0.05 Å, which is averaged out in the structure that is given."]}, "run_times": {"this_property": ["PBEsol single point (12 atoms, 40 k-points, spin-polarised): 12 s on 4 vCPUs (AMD EPYC).", "PBEsol single point (12 atoms, 432 k-points, spin-polarised): 15 s on 16 vCPUs (AMD EPYC).", "PBEsol relaxation (12 atoms, 168 k-points, spin-polarised, 7 steps): 25 s on 16 vCPUs (AMD EPYC).", "PBEsol DFPT electron–phonon coupling with its ground state and Boltzmann resistivity (12 atoms, 216 k-points, 8-point q-mesh, 4,096-point fine k- and q-mesh, spin-polarised): 47 min on 60 vCPUs (AMD EPYC).", "Together these used 47 vCPU-hours."]}}